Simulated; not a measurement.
{"formula": "Cs2Rb3OsO6", "space_group": "C2/m", "property": "effective masses", "method": {"name": "r²SCAN without spin–orbit coupling or phonons, as the bare bands' conductivity masses, averaged over each edge's carriers at 300 K", "program": "The DFT code and BoltzTraP2 26.3.1", "known_error": "We have no test on magnets or on bands as narrow as its holes', whose masses depend strongly on the functional, and whose real carriers often hop as small polarons."}, "notes": ["A carrier's mass is the harmonic mean over directions.", "The distance to the next band is the least at one k-point, among the states within 0.1 eV of the edge.", "The masses are averaged over magnetic domains.", "A density-of-states mass is that of one band with both spins which would hold as many carriers.", "Spin–orbit coupling on its heavy atoms can change the masses markedly.", "The moments are held in their order, which a real crystal may have lost at 300 K. Another order, even of nearly the same energy, can halve or double a heavy mass.", "Coordinates of k are in the reciprocal axes of the conventional cell.", "The remaining notes are on the crystal's structure and ground state.", "The magnetic orders were compared without spin–orbit coupling, which is strong on Os, and can change which is lowest.", "r²SCAN can choose the wrong magnetic order, or give one to a crystal that really has none."], "caution": "Some of these results are doubtful; see the notes after them.", "values": {"electron_mass_mₑ": 2.8, "electron_masses_by_direction_mₑ": {"along [101]": 1.3, "along b": 4.5, "at 5° from [10−1]": 14}, "electron_density_of_states_mass_mₑ": 2.9, "effective_density_of_conduction_states_at_300_K_per_cm3": 1.2e+20, "conduction_bottom_at": "near k = (0.21, 0.92, −0.22)", "distance_to_the_next_conduction_band_of_its_spin_eV": 0.07, "distance_to_the_conduction_bottom_of_the_other_spin_eV": 0.22, "hole_mass_mₑ": 9.7, "hole_masses_by_direction_mₑ": {"at 10° from the normal to the bc plane": 6.3, "at 10° from c": 11, "along b": 16}, "hole_density_of_states_mass_mₑ": 11, "effective_density_of_valence_states_at_300_K_per_cm3": 9e+20, "valence_top_at": "near k = (0.34, 0.33, 0.19)", "distance_to_the_next_valence_band_of_its_spin_eV": 1.68, "distance_to_the_valence_top_of_the_other_spin_eV": 1.46}, "structure": {"cell": {"a": 6.899, "b": 11.922, "c": 6.451, "beta": 111.87}, "sites": [["Cs", "4g", 0, 0.1684, 0], ["Rb", "2c", 0, 0, 0.5], ["Rb", "4h", 0, 0.3433, 0.5], ["Os", "2b", 0, 0.5, 0], ["O", "4i", 0.3316, 0, 0.1806], ["O", "8j", 0.1742, 0.3876, 0.1869]], "relaxed_in": "r²SCAN", "starting_structure": "a calculated one from the Alexandria database"}, "ground_state": {"method": "r²SCAN", "program": "dft", "energy_above_hull_meV_per_atom": 17, "magnetic_order": "ferromagnetic", "kind_of_order_is_decided_in_this_method": false}, "notes_on_the_results": {"notes": ["HSE06 puts the conduction bottom at zone-boundary point k = (0, 1, 0), so the electrons' masses may differ from these.", "The gap of these bands, 0.14 eV, is well under HSE06's, 1.29, but HSE06 can overstate the gaps of such compounds, so either may be the nearer.", "The real crystal may be a metal, without these band edges.", "The remaining notes are on the crystal's structure and ground state.", "A distortion to a lower symmetry strains the crystal by up to 0.4% and shifts atoms by up to 0.02 Å, which is averaged out in the structure that is given.", "Without a U, the gap in r²SCAN of a compound with moments on an open d shell can be several times too narrow."]}, "run_times": {"this_property": ["r²SCAN single point with band energies, 6 runs (12 atoms, 180 k-points, spin-polarised): from 15 s (bands at 252 k-points) to 58 s (bands at 320 k-points) on 16 vCPUs, summing to 3.4 min.", "BoltzTraP2, band interpolation and Boltzmann transport (12 atoms, 5 bands, 623 irreducible k-points): 8 s on 4 vCPUs (Intel Xeon).", "Together these used 55 vCPU-minutes."]}}